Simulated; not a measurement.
{"formula": "BaLa2Fe2O7", "space_group": "I4/mmm", "property": "infrared spectrum", "method": {"name": "r²SCAN+U (U = 2.5 eV on Fe), from the harmonic vibrations at Γ and the Born charges, with those charges from Berry phases, and with the electronic permittivity in HSE06", "program": "dft", "known_error": "In our tests of r²SCAN on 200 measured infrared and Raman lines of 41 crystals, half of the frequencies were within 1.6% and nine in ten within 7%, soft ones worst, but no intensity was compared with a measurement; none of those tests was on a magnet."}, "notes": ["In our tests HSE06's electronic permittivity was 5% below the measured one in MnO, and 7 to 25% below PBEsol+U's in four oxides.", "By symmetry, the optical modes are 4A1g + B1g + 5Eg, seen in Raman spectra alone; 5A2u + 6Eu, seen in infrared spectra alone; and B2u, seen in neither.", "Only a few kinds of bond are examined in naming a mode's motion, so it may also stretch others.", "The magnetic order has less symmetry than the atoms, and the modes are averaged over its domains, so any splitting that it causes is left out.", "The lines are at their harmonic, transverse frequencies. Stability away from Γ wasn't calculated. Intensities are areas, averaged over directions and for a mole of the formula as it's written. A relative one has the largest as 100, and is null where symmetry forbids the line. Brackets give the direction of the field that is absorbed. Only the main shares of the kinetic energy are given.", "The remaining notes are on the crystal's structure and ground state.", "In our tests on oxides, the gap in r²SCAN with a U missed measured ones by 0.5 eV on average, and was about as often too wide as too narrow.", "r²SCAN+U can choose the wrong magnetic order, or give one to a crystal that really has none."], "caution": "Some of these results are doubtful; see the notes after them.", "structure": {"cell": {"a": 3.945, "c": 20.737}, "sites": [["Ba", "2a", 0, 0, 0], ["La", "4e", 0, 0, 0.1821], ["Fe", "4e", 0, 0, 0.4043], ["O", "2b", 0, 0, 0.5], ["O", "4e", 0, 0, 0.2946], ["O", "8g", 0, 0.5, 0.1055]], "relaxed_in": "r²SCAN+U (U = 2.5 eV on Fe)", "starting_structure": "a calculated one from the Materials Project"}, "values": {"infrared_active_lines": 11, "strongest_line_cm-1": 309, "its_intensity_km_per_mol": 4268, "total_intensity_km_per_mol": 12453, "highest_polar_longitudinal_frequency_cm-1": 655, "lines": [{"frequency_cm-1": 70, "symmetry": "Eg", "relative_intensity": null, "raman_active": true, "kinetic_energy": "La 88%"}, {"frequency_cm-1": 85, "symmetry": "Eu (⊥ c)", "relative_intensity": 5, "raman_active": false, "kinetic_energy": "Ba 49%, La 43%"}, {"frequency_cm-1": 128, "symmetry": "Eu (⊥ c)", "relative_intensity": 44, "raman_active": false, "kinetic_energy": "O 63%, Ba 26%"}, {"frequency_cm-1": 129, "symmetry": "A2u (∥ c)", "relative_intensity": 11, "raman_active": false, "kinetic_energy": "Ba 66%, La 19%"}, {"frequency_cm-1": 155, "symmetry": "Eg", "relative_intensity": null, "raman_active": true, "kinetic_energy": "O 55%, Fe 43%"}, {"frequency_cm-1": 168, "symmetry": "A2u (∥ c)", "relative_intensity": 0, "raman_active": false, "kinetic_energy": "Fe 68%"}, {"frequency_cm-1": 183, "symmetry": "A1g", "relative_intensity": null, "raman_active": true, "kinetic_energy": "La 72%"}, {"frequency_cm-1": 207, "symmetry": "Eu (⊥ c)", "relative_intensity": 0, "raman_active": false, "kinetic_energy": "O 47%, Fe 39%"}, {"frequency_cm-1": 226, "symmetry": "A1g", "relative_intensity": null, "raman_active": true, "kinetic_energy": "Fe 70%, La 23%"}, {"frequency_cm-1": 250, "symmetry": "Eg", "relative_intensity": null, "raman_active": true, "kinetic_energy": "O 64%, Fe 27%"}, {"frequency_cm-1": 256, "symmetry": "A2u (∥ c)", "relative_intensity": 85, "raman_active": false, "kinetic_energy": "O 70%, La 20%"}, {"frequency_cm-1": 273, "symmetry": "B2u", "relative_intensity": null, "raman_active": false, "kinetic_energy": "O 100%"}, {"frequency_cm-1": 285, "symmetry": "B1g", "relative_intensity": null, "raman_active": true, "kinetic_energy": "O 100%"}, {"frequency_cm-1": 289, "symmetry": "Eu (⊥ c)", "relative_intensity": 0, "raman_active": false, "kinetic_energy": "O 98%"}, {"frequency_cm-1": 309, "symmetry": "Eu (⊥ c)", "relative_intensity": 100, "raman_active": false, "kinetic_energy": "O 71%, Fe 29%"}, {"frequency_cm-1": 313, "symmetry": "Eg", "relative_intensity": null, "raman_active": true, "kinetic_energy": "O 79%, Fe 20%"}, {"frequency_cm-1": 418, "symmetry": "A1g", "relative_intensity": null, "raman_active": true, "kinetic_energy": "O 100%", "motion": "stretches Fe–O"}, {"frequency_cm-1": 485, "symmetry": "A1g", "relative_intensity": null, "raman_active": true, "kinetic_energy": "O 80%, Fe 16%"}, {"frequency_cm-1": 508, "symmetry": "A2u (∥ c)", "relative_intensity": 8, "raman_active": false, "kinetic_energy": "O 98%", "motion": "stretches Fe–O"}, {"frequency_cm-1": 556, "symmetry": "Eg", "relative_intensity": null, "raman_active": true, "kinetic_energy": "O 95%", "motion": "stretches Fe–O"}, {"frequency_cm-1": 557, "symmetry": "Eu (⊥ c)", "relative_intensity": 37, "raman_active": false, "kinetic_energy": "O 95%", "motion": "stretches Fe–O"}, {"frequency_cm-1": 601, "symmetry": "A2u (∥ c)", "relative_intensity": 0, "raman_active": false, "kinetic_energy": "O 93%", "motion": "stretches Fe–O"}]}, "ground_state": {"method": "r²SCAN+U", "program": "dft", "energy_above_hull_meV_per_atom": 0, "magnetic_order": "antiferromagnetic"}, "notes_on_the_results": {"notes": ["The second strongest line, at 256 cm⁻¹, is 85% as strong as the strongest, so a small error could make them change places.", "The Born charges, as means over directions and each element's atoms, are 2.83 for Ba, 4.10 for La, 3.97 for Fe and −2.71 for O. A line's dipole needn't follow from the mean Born charges, since their principal values run from −3.70 to −2.03 for O."]}, "run_times": {"this_property": ["r²SCAN+U finite-difference Γ-point phonons with their ground state (24 atoms, 48 k-points, spin-polarised): 3.7 min on 16 vCPUs (AMD EPYC).", "r²SCAN+U single point with Berry-phase polarisation, 17 runs (24 atoms, 6×6×6 k-mesh, spin-polarised): 20 s to 1.8 min each on 16 vCPUs (AMD EPYC), summing to 19 min.", "HSE06 single point (24 atoms, 24 k-points, spin-polarised): 37 s on 16 vCPUs (AMD EPYC).", "HSE06 DFPT permittivity and Born charges with their ground state (24 atoms, 24 k-points, further k-points of its own for the field's response, spin-polarised): 5.4 min on 32 vCPUs (AMD EPYC).", "Together these used 9.0 vCPU-hours."]}}